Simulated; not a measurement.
{"guest": "Br", "face": "NiSi(010)", "about": "Br in place of Si, from the face inwards. That bears on whether it gathers at the face of a growing film of NiSi, or is buried in it. The face was cut from the crystal with a = 5.16, b = 3.36, c = 5.60 Å, with Ni and Si outermost.", "method": "Plane-wave PAW DFT in VASP 6.6.1, with its usual datasets at 450 eV. rev-vdW-DF2 made the structures, from the proposals of the learned potential PET-MAD. RPBE, BEEF-vdW and r²SCAN+rVV10 are single points on those, with all lengths scaled to each one's own lattice. The face is an ideal one, in a small cell with no other defect, and energies are electronic unless they say otherwise. The slab is Ni28Si28, 10.0 Å thick with its lowest 16 atoms held, in a cell of 0.58 nm² by 23.6 Å. Its k-mesh is 3×3 for structures and 5×5 for energies, which are extrapolated from a Gaussian smearing of 0.2 eV, and have a dipole correction. The slab's runs have no spin, and each state was tested for a magnet from one start in rev-vdW-DF2. Against rev-vdW-DF2's, lengths are +1.0% in RPBE, +0.5% in BEEF-vdW, -0.8% in r²SCAN+rVV10. The guest is counted from HBr less ½ H2, in the gas, and the atom that it replaces from solid Si, which needn't be in equilibrium with this compound.", "search": "One Si atom was replaced in each of 4 of its planes. At each site, PET-MAD relaxed 32 starts up to 1.5 Å off the site, and DFT the lowest one or two that stayed within 2.4 Å of it and left the other atoms on theirs. Any structure in which whole planes of the film had slid was set aside, even if lower, since these values are for the unfaulted film. The guest may be lower between the atoms, on top of the face, or where a neighbour has filled the site, none of which is sought here, and nor is any barrier.", "known_errors": ["Our check against measurements, mostly quoted ones, had only lone atoms in pure metals, with no halogen and only two on a lattice site. It added the interstitials' zero-point energies. For the deepest H's energy against the enthalpy of solution in the bulk, in 14 cases (H), rev-vdW-DF2 was off by a mean 0.11 eV (24% of their mean size), and by 21% in the changes between them, which met our mark. The first figure is 42% in RPBE, 52% in BEEF-vdW and 23% in r²SCAN+rVV10. For the face's state against the deepest, beside the enthalpy of segregation, in 15 cases (C, S, Si and H), rev-vdW-DF2 was off by a mean 0.29 eV (23% of their mean size), and by 56% in the changes between them, which missed our mark. The first figure is 25% in RPBE, 25% in BEEF-vdW and 30% in r²SCAN+rVV10. Those on a lattice site were off by 0.70 eV (50%) and 0.75 eV (79%), against measurements that we had marked beforehand as weak.", "In random samples, the differences between a case's states and tops moved by a mean 0.01 eV (1% of their mean size) and at most 0.10 eV, in 174 cases, with two more k-points each way in rev-vdW-DF2. Lone atoms' formation energies then moved by a mean 0.01 eV (1% of their mean size) and at most 0.14 eV, in 171 cases. The Bader charges' grid wasn't tested.", "Our DFT code, a second code with its own datasets, differed on the energies between states and tops by a mean 0.02 eV (1% of their mean size) and at most 0.14 eV, in 122 cases, and in r²SCAN+rVV10 by a mean 0.02 eV (1% of their mean size) and at most 0.15 eV, in 122 cases. It didn't repeat the formation energies.", "On lattice sites, a larger slab moved those differences in rev-vdW-DF2 by a mean 0.11 eV (13% of their mean size) and at most 0.53 eV, in 18 cases, and the formation energies by a mean 0.09 eV (5% of their mean size) and at most 0.59 eV, in 20 cases.", "Between the atoms, a larger slab moved those differences in rev-vdW-DF2 by a mean 0.08 eV (4% of their mean size) and at most 0.37 eV, in 9 cases, and the formation energies by a mean 0.05 eV (4% of their mean size) and at most 0.20 eV, in 9 cases.", "With three times the starts, on the same potential, 1 of 119 states and 1 of 15 tops were new or over 0.05 eV lower."], "sites": [{"site_under_the_outermost_atoms_Å": 0.0, "the_guest_lies": "beside or over the vacancy, rather than in it", "formation_energy_eV": {"rev-vdW-DF2": -0.84, "RPBE": -0.55, "BEEF-vdW": -0.89, "r²SCAN+rVV10": -0.94, "range": "0.39 eV, 48% of their mean size", "signs": "agree"}, "energy_over_that_at_5.0_Å_eV": {"rev-vdW-DF2": -3.94, "RPBE": -4.29, "BEEF-vdW": -4.28, "r²SCAN+rVV10": -4.44, "range": "0.50 eV, 12% of their mean size", "signs": "agree"}, "in_rev-vdW-DF2": {"move_off_the_site_Å": 1.82, "height_over_the_clean_face's_outermost_atoms_Å": 1.59, "nearest_neighbours_Å": {"Ni": [2.35, 2.37]}, "bader_charge_e": -0.4, "largest_move_of_a_film_atom_Å": 0.11, "it_and_its_neighbours_Å": "Br 0.00 0.00 1.59; Ni -0.38 1.61 -0.08; Ni -1.56 -0.77 -0.02"}}, {"site_under_the_outermost_atoms_Å": 1.6, "outcome": "No minimum was found with the guest on that site. DFT's starts ended 2 with one of the film's atoms moved by over 1.5 Å."}, {"site_under_the_outermost_atoms_Å": 3.3, "the_guest_lies": "in the site", "formation_energy_eV": {"rev-vdW-DF2": 3.04, "RPBE": 3.69, "BEEF-vdW": 3.34, "r²SCAN+rVV10": 3.46, "range": "0.65 eV, 19% of their mean size", "signs": "agree"}, "energy_over_that_at_5.0_Å_eV": {"rev-vdW-DF2": -0.06, "RPBE": -0.05, "BEEF-vdW": -0.05, "r²SCAN+rVV10": -0.03, "range": "0.03 eV, of values near zero", "signs": "too near zero to tell"}, "in_rev-vdW-DF2": {"move_off_the_site_Å": 0.16, "height_over_the_clean_face's_outermost_atoms_Å": -3.22, "nearest_neighbours_Å": {"Ni": [2.34, 2.45, 2.47, 2.48, 2.52, 2.53]}, "bader_charge_e": -0.3, "largest_move_of_a_film_atom_Å": 0.29, "it_and_its_neighbours_Å": "Br 0.00 0.00 -3.22; Ni -2.34 -0.08 -3.27; Ni -0.56 -1.55 -5.03; Ni -0.93 2.29 -3.25; Ni -0.52 -1.57 -1.37; Ni 1.75 -0.02 -5.03; Ni 1.75 -0.02 -1.40"}}, {"site_under_the_outermost_atoms_Å": 5.0, "the_guest_lies": "in the site", "formation_energy_eV": {"rev-vdW-DF2": 3.1, "RPBE": 3.74, "BEEF-vdW": 3.4, "r²SCAN+rVV10": 3.5, "range": "0.64 eV, 19% of their mean size", "signs": "agree"}, "in_rev-vdW-DF2": {"move_off_the_site_Å": 0.14, "height_over_the_clean_face's_outermost_atoms_Å": -4.9, "nearest_neighbours_Å": {"Ni": [2.33, 2.44, 2.45, 2.46, 2.49, 2.49]}, "bader_charge_e": -0.31, "largest_move_of_a_film_atom_Å": 0.24, "it_and_its_neighbours_Å": "Br 0.00 0.00 -4.90; Ni -0.08 2.33 -4.92; Ni 1.52 0.70 -6.68; Ni -2.33 0.75 -4.91; Ni 1.54 0.70 -3.11; Ni 0.21 -1.75 -3.13; Ni 0.20 -1.73 -6.68"}}], "run_times": ["rev-vdW-DF2 single points on a crystal at several volumes in VASP, 2 runs (2 to 8 atoms): 395 to 1,259 s each on 16 vCPUs (AMD EPYC).", "RPBE single points on a crystal at several volumes in VASP, 2 runs (2 to 8 atoms): 23 to 200 s each on 16 vCPUs (AMD EPYC).", "BEEF-vdW single points on a crystal at several volumes in VASP, 2 runs (2 to 8 atoms): 395 to 592 s each on 16 vCPUs (AMD EPYC).", "r²SCAN+rVV10 single points on a crystal at several volumes in VASP, 2 runs (2 to 8 atoms): 367 to 719 s each on 16 vCPUs (AMD EPYC).", "a search with the learned potential PET-MAD, 5 runs (56 atoms): 50 to 146 s each on 16 vCPUs (AMD EPYC).", "rev-vdW-DF2 relaxation of a slab in VASP, with the learned potential PET-MAD choosing the steps, 8 runs (56 atoms): 344 to 2,722 s each on 16 vCPUs (AMD EPYC, Intel Xeon).", "rev-vdW-DF2 single point on a slab in VASP, with Bader's charges by critic2, 4 runs (56 atoms): 396 to 748 s each on 16 vCPUs (AMD EPYC).", "RPBE, BEEF-vdW and r²SCAN+rVV10 single points on a slab in VASP, 4 runs (56 atoms): 1,750 to 2,158 s each on 16 vCPUs (AMD EPYC, Intel Xeon).", "rev-vdW-DF2 test for spin in VASP, 4 runs (56 atoms): 1,121 to 5,381 s each on 16 vCPUs (AMD EPYC).", "rev-vdW-DF2 relaxation of a molecule, and its single points in four functionals, in VASP, 2 runs (2 atoms): 132 to 145 s each on 16 vCPUs (AMD EPYC)."]}